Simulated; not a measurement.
{"material": "amorphous SiO₂/largely crystalline HfO₂ with an oxide layer of 50% Dy and 50% P", "family": "dipole layers between amorphous silica and largely crystalline hafnia", "design": {"dopant": "Dy", "codopant": "P", "share": 50}, "added_cations_1e14_per_cm2": {"Dy": 3.63, "P": 3.63}, "method": "Learned potentials made this structure. NEP89 quenched the two films, and PET-MAD relaxed them, and then, with every mass set to 25 u, melted the middle of the stack at 5000 K, held it at 3200 K for 4.5 ps, cooled it to 1400 K in 9 ps and then to 100 K, and relaxed it. r²SCAN in our DFT code at 500 eV (PAW, Γ point, dipole correction) then relaxed it for up to 12 steps, towards 0.12 eV/Å. Atoms tagged 0 stayed where the potentials put them, and those tagged 2 moved as one body. The undoped stacks' and crystalline oxides' values were calculated beforehand in our DFT code, with the same PAW files. A threshold shift is the vacuum step of a blank, which is the same stack with a layer of HfO₂, less this stack's. The learned potential is poor for open 4f shells, so it melted Y in place of Dy, and only the DFT relaxation tells the two apart. There Dy is trivalent, with its 4f electrons held in the core, so their levels are left out of the gap. In trials with P alone, no chain of bonds joined the silica to the hafnia in 3 of 16 cells. The shift of such a cell is that of two separate faces with the oxide between them, and not of a bonded gate stack.", "check_against_measurements": "This method missed its check: for six elements, differences between mean shifts were 0.32 V off, where 0.25 was allowed and predicting no change gives 0.44. That supports a large change's direction, and not its size. The other quantities are unchecked. Measured with Dy alone, in other stacks: about −0.25 V from a 1 nm cap, of which an unknown share reached the interface (Van Elshocht et al., Journal of Vacuum Science and Technology B 27, 209, 2009). No measured shift was compared for P.", "limits": "There is no silicon channel, gate metal or fixed charge, and the layer was put at the interface by hand. The potentials have no explicit long-range electrostatics. PET-MAD's energies favour large dipoles more than r²SCAN's do, so it probably exaggerates differences between layers. The slab's free faces can set its gap. The melt's height is fixed by an assumed volume for each oxide, which the added thickness mostly repeats.", "note": "This is one small glass. Its step scatters from glass to glass by 0.6 to 1.2 V, depending on the layer, so only the mean of many is a prediction. A state's shares are as our DFT code divides it among the atoms, and another division would give other shares.", "caution": "Some of these results are doubtful; see the notes after them.", "zero_of_the_shifts": "The blank only adds HfO₂ to HfO₂, which should shift nothing, yet its vacuum step lies 0.26 ± 0.05 V from that of the stack with no layer, for an unknown cause. So the zero of these shifts is unsure by about that much, and those from the blank were mostly more negative than the measured ones. This layer's mean shift is negative from the blank and positive from the stack with no layer, so the calculation doesn't show which way it moves a threshold.", "threshold_shift_of_all_cells_V": {"mean": -0.204, "standard_error": 0.08, "cells": 128, "mean_from_the_stack_with_no_layer": 0.061}, "r2SCAN": {"vacuum_step_hafnia_less_silica_eV": -0.924, "slab_gap_eV": 4.277, "highest_filled_state_shares": {"O": 0.95, "Si": 0.0, "Hf": 0.05, "Dy": 0.0, "P": 0.0}, "lowest_empty_state_shares": {"O": 0.44, "Si": 0.0, "Hf": 0.51, "Dy": 0.04, "P": 0.0}, "threshold_shift_V": -1.462, "largest_force_left_eV_per_angstrom": 0.115, "dopants": {"Dy": {"effective_coordination_number": 5.34, "oxygen_bond_angstrom": 2.252, "share_of_its_oxygens_on_Si": 0.32, "share_of_its_oxygens_on_Hf": 0.53}, "P": {"effective_coordination_number": 3.86, "oxygen_bond_angstrom": 1.538, "share_of_its_oxygens_on_Si": 0.27, "share_of_its_oxygens_on_Hf": 0.27}}, "Si_O_Si_bridges": 43, "oxygens_on_one_Si": 10, "O_O_bonds": 0}, "structure_from_the_learned_potentials": {"cell_angstrom": [10.5, 10.5, 30.0], "elements": "O Si Si Si O O O Si O O O Si Si O Si O Si Si Si O Si O O Si O O O Si Si O O O O O Si O O Si O O Si O O O O Si O O Si O O O O Si O Si O O O Si Si O O Si O O O O O O O O Hf O O Hf O O O O Hf O O Hf Hf O Hf O O O Hf O Hf O O O O O Hf O Hf O O O Hf O O Hf O O Hf Hf O O Hf O O O O Hf Hf O O O O Hf O Hf O O Hf O O O Hf O O O Hf O Hf O O Hf O O O O O O O Dy O Dy P O P P O Dy O O Dy P O O O O", "tags": "111000111110010001101110010110011100010110000011001010110000011100100001212122111212211222111112212121112212111121222211221111222212112222221121111111111111111111111111", "positions_angstrom": [[5.884, 2.278, 12.183], [4.484, 2.587, 11.385], [6.712, 6.945, 9.348], [1.159, 3.825, 6.164], [6.919, 7.622, 6.18], [6.469, 1.469, 6.401], [10.026, 4.37, 10.154], [8.458, 4.466, 10.648], [1.306, 1.222, 18.391], [2.148, 1.835, 15.502], [3.625, 9.059, 11.295], [8.874, 3.632, 6.49], [10.361, 4.846, 8.665], [2.859, 10.392, 13.391], [3.841, 4.795, 5.968], [1.033, 4.197, 7.751], [7.846, 0.888, 7.079], [8.237, 1.325, 10.072], [3.229, 10.284, 10.33], [4.77, 3.497, 5.569], [8.55, 6.148, 13.291], [9.807, 0.953, 10.202], [1.632, 9.842, 15.64], [8.081, 8.376, 7.064], [1.217, 0.791, 8.401], [9.696, 7.239, 13.135], [1.856, 8.238, 7.582], [3.469, 8.949, 12.903], [0.439, 0.01, 9.562], [8.982, 2.022, 6.783], [10.392, 9.069, 9.033], [8.497, 4.882, 12.211], [5.959, 7.39, 10.738], [7.109, 6.895, 13.101], [2.26, 1.358, 7.298], [3.602, 4.779, 7.567], [3.718, 9.927, 8.791], [9.468, 1.088, 14.401], [2.317, 4.683, 5.376], [7.947, 2.925, 10.331], [6.986, 1.127, 12.595], [7.567, 8.204, 8.623], [1.594, 2.268, 6.149], [10.159, 4.002, 5.538], [4.715, 6.122, 5.646], [6.066, 3.047, 6.452], [4.89, 5.638, 12.451], [7.408, 0.478, 11.182], [0.318, 7.854, 8.057], [0.245, 6.421, 8.831], [1.631, 10.321, 10.62], [8.157, 9.908, 6.522], [3.685, 3.445, 12.57], [4.162, 3.597, 8.509], [5.069, 4.195, 14.567], [5.74, 7.092, 12.332], [7.372, 3.883, 5.928], [3.384, 2.216, 8.11], [7.768, 0.681, 8.664], [3.17, 9.232, 7.415], [5.41, 7.195, 6.656], [4.331, 3.642, 10.132], [7.598, 5.629, 9.83], [1.834, 0.538, 14.549], [5.585, 6.609, 8.171], [2.811, 0.039, 6.522], [3.882, 1.183, 10.866], [9.612, 7.793, 6.936], [8.996, 4.578, 7.812], [4.389, 8.449, 6.724], [5.712, 3.369, 8.024], [4.899, 8.204, 13.158], [4.144, 10.428, 24.196], [2.403, 7.83, 13.535], [5.617, 10.429, 22.811], [0.005, 8.369, 18.633], [2.852, 8.686, 24.568], [8.137, 6.927, 22.616], [6.958, 7.23, 19.077], [9.539, 8.576, 20.443], [8.155, 3.542, 20.423], [8.14, 3.428, 22.618], [1.898, 3.807, 18.781], [4.145, 3.428, 24.198], [6.729, 5.181, 23.102], [9.431, 10.057, 18.252], [0.342, 5.074, 19.365], [5.612, 6.93, 22.809], [0.046, 1.678, 24.619], [0.045, 8.68, 24.621], [8.346, 10.302, 20.408], [6.929, 5.32, 20.877], [3.012, 3.414, 20.445], [4.445, 2.139, 20.321], [4.697, 2.245, 17.427], [2.891, 10.429, 22.61], [5.292, 8.677, 24.624], [9.45, 5.203, 20.89], [9.396, 3.428, 24.199], [9.732, 7.865, 16.687], [1.478, 5.183, 23.097], [9.074, 10.137, 15.024], [9.434, 6.596, 18.814], [1.724, 5.162, 20.991], [1.482, 1.68, 23.095], [0.361, 6.932, 22.806], [4.525, 10.312, 18.652], [6.732, 1.678, 23.104], [1.755, 1.655, 20.837], [6.511, 3.581, 19.166], [8.185, 0.256, 16.895], [8.321, 6.928, 20.567], [5.616, 3.43, 22.812], [4.238, 5.042, 20.225], [1.481, 8.681, 23.094], [0.366, 10.43, 22.805], [0.043, 5.18, 24.621], [5.29, 5.18, 24.624], [6.984, 10.219, 18.914], [3.137, 6.774, 20.33], [9.394, 6.929, 24.198], [8.143, 10.422, 22.618], [10.405, 4.898, 17.167], [7.301, 1.628, 20.802], [7.006, 5.269, 17.232], [5.803, 1.546, 19.027], [2.889, 3.431, 22.614], [9.399, 10.426, 24.198], [8.103, 5.181, 24.572], [8.105, 1.681, 24.573], [8.87, 6.021, 16.744], [2.849, 5.185, 24.568], [6.973, 8.746, 21.025], [7.446, 1.885, 17.654], [6.73, 8.679, 23.102], [2.885, 6.938, 22.612], [0.364, 3.431, 22.806], [2.853, 1.682, 24.567], [4.142, 6.931, 24.197], [5.293, 1.678, 24.624], [5.457, 8.717, 19.462], [9.633, 3.399, 19.119], [8.103, 8.678, 24.574], [5.895, 5.533, 19.019], [1.491, 7.028, 19.159], [6.701, 9.586, 15.985], [6.265, 10.428, 13.494], [1.329, 6.628, 15.346], [3.9, 6.972, 15.504], [4.112, 8.416, 20.834], [10.025, 0.977, 20.321], [3.255, 0.535, 17.102], [2.857, 5.319, 13.877], [0.618, 2.876, 17.044], [4.205, 4.641, 13.435], [4.469, 7.037, 18.718], [5.97, 0.068, 15.053], [2.686, 6.724, 14.724], [0.44, 0.857, 13.714], [0.079, 8.392, 14.715], [8.376, 1.628, 13.299], [1.324, 9.752, 19.801], [6.241, 3.31, 16.365], [0.971, 0.747, 19.839], [9.493, 1.942, 15.802], [4.503, 0.017, 15.344], [6.638, 1.432, 15.302], [8.597, 5.584, 14.829]]}, "structure_after_r2SCAN": {"cell_angstrom": [10.5, 10.5, 30.0], "elements": "O Si Si Si O O O Si O O O Si Si O Si O Si Si Si O Si O O Si O O O Si Si O O O O O Si O O Si O O Si O O O O Si O O Si O O O O Si O Si O O O Si Si O O Si O O O O O O O O Hf O O Hf O O O O Hf O O Hf Hf O Hf O O O Hf O Hf O O O O O Hf O Hf O O O Hf O O Hf O O Hf Hf O O Hf O O O O Hf Hf O O O O Hf O Hf O O Hf O O O Hf O O O Hf O Hf O O Hf O O O O O O O Dy O Dy P O P P O Dy O O Dy P O O O O", "tags": "111000111110010001101110010110011100010110000011001010110000011100100001212122111212211222111112212121112212111121222211221111222212112222221121111111111111111111111111", "positions_angstrom": [[5.854, 2.258, 12.133], [4.45, 2.553, 11.355], [6.716, 6.941, 9.333], [1.159, 3.825, 6.164], [6.919, 7.622, 6.18], [6.469, 1.469, 6.401], [10.012, 4.353, 10.143], [8.423, 4.426, 10.574], [1.207, 1.025, 18.188], [2.058, 1.722, 15.341], [3.599, 8.971, 11.224], [8.874, 3.632, 6.49], [10.361, 4.846, 8.665], [2.781, 10.304, 13.258], [3.841, 4.795, 5.968], [1.033, 4.197, 7.751], [7.846, 0.888, 7.079], [8.23, 1.304, 10.063], [3.215, 10.246, 10.324], [4.77, 3.497, 5.569], [8.508, 6.049, 13.169], [9.801, 0.944, 10.211], [1.507, 9.737, 15.464], [8.081, 8.376, 7.064], [1.217, 0.791, 8.401], [9.69, 7.083, 12.924], [1.856, 8.238, 7.582], [3.416, 8.856, 12.828], [0.436, 0.009, 9.562], [8.982, 2.022, 6.783], [10.392, 9.069, 9.033], [8.379, 4.77, 12.14], [5.949, 7.358, 10.714], [7.083, 6.843, 13.062], [2.26, 1.358, 7.298], [3.602, 4.779, 7.567], [3.718, 9.927, 8.791], [9.392, 0.915, 14.236], [2.317, 4.683, 5.376], [7.921, 2.899, 10.247], [6.907, 1.061, 12.524], [7.567, 8.204, 8.623], [1.594, 2.268, 6.149], [10.159, 4.002, 5.538], [4.715, 6.122, 5.646], [6.066, 3.047, 6.452], [4.873, 5.566, 12.384], [7.356, 0.442, 11.11], [0.318, 7.854, 8.057], [0.245, 6.421, 8.831], [1.621, 10.299, 10.617], [8.157, 9.908, 6.522], [3.631, 3.391, 12.531], [4.162, 3.597, 8.509], [5.024, 4.143, 14.508], [5.714, 7.029, 12.295], [7.372, 3.883, 5.928], [3.384, 2.216, 8.11], [7.768, 0.681, 8.664], [3.17, 9.232, 7.415], [5.41, 7.195, 6.656], [4.31, 3.628, 10.125], [7.602, 5.621, 9.773], [1.733, 0.438, 14.385], [5.585, 6.609, 8.171], [2.811, 0.039, 6.522], [3.864, 1.145, 10.852], [9.612, 7.793, 6.936], [8.996, 4.578, 7.812], [4.389, 8.449, 6.724], [5.712, 3.369, 8.024], [4.836, 8.11, 13.114], [4.021, 10.222, 23.96], [2.344, 7.743, 13.452], [5.493, 10.223, 22.575], [-0.079, 8.186, 18.435], [2.728, 8.479, 24.332], [8.014, 6.721, 22.381], [6.866, 7.026, 18.837], [9.43, 8.382, 20.228], [8.047, 3.335, 20.181], [8.017, 3.222, 22.382], [1.797, 3.606, 18.562], [4.021, 3.222, 23.963], [6.605, 4.975, 22.866], [9.377, 9.887, 18.05], [0.241, 4.884, 19.155], [5.488, 6.723, 22.573], [-0.078, 1.472, 24.383], [-0.078, 8.473, 24.385], [8.243, 10.098, 20.204], [6.823, 5.114, 20.635], [2.919, 3.211, 20.23], [4.348, 1.938, 20.113], [4.579, 2.051, 17.242], [2.768, 10.223, 22.374], [5.169, 8.471, 24.388], [9.338, 4.996, 20.662], [9.273, 3.222, 23.963], [9.628, 7.714, 16.492], [1.355, 4.977, 22.861], [8.977, 9.938, 14.754], [9.351, 6.416, 18.616], [1.614, 4.96, 20.758], [1.358, 1.474, 22.86], [0.237, 6.725, 22.57], [4.433, 10.113, 18.442], [6.608, 1.472, 22.868], [1.65, 1.457, 20.617], [6.399, 3.376, 18.909], [8.131, 0.05, 16.698], [8.21, 6.731, 20.344], [5.493, 3.223, 22.576], [4.134, 4.833, 20.012], [1.357, 8.475, 22.858], [0.242, 10.224, 22.569], [-0.08, 4.974, 24.386], [5.166, 4.974, 24.389], [6.906, 9.987, 18.693], [3.039, 6.568, 20.109], [9.271, 6.723, 23.962], [8.019, 10.216, 22.382], [10.309, 4.723, 16.965], [7.185, 1.427, 20.561], [6.924, 5.088, 17.039], [5.7, 1.315, 18.829], [2.766, 3.225, 22.379], [9.276, 10.22, 23.962], [7.98, 4.975, 24.336], [7.982, 1.475, 24.337], [8.769, 5.859, 16.595], [2.726, 4.978, 24.332], [6.86, 8.531, 20.792], [7.331, 1.649, 17.452], [6.607, 8.473, 22.866], [2.762, 6.732, 22.376], [0.241, 3.225, 22.57], [2.73, 1.475, 24.331], [4.018, 6.724, 23.961], [5.17, 1.472, 24.388], [5.354, 8.5, 19.231], [9.533, 3.198, 18.888], [7.98, 8.472, 24.339], [5.788, 5.335, 18.804], [1.4, 6.845, 18.942], [6.619, 9.452, 15.774], [6.159, 10.305, 13.309], [1.309, 6.555, 15.3], [3.868, 6.947, 15.423], [4.008, 8.213, 20.599], [9.92, 0.78, 20.116], [3.148, 0.374, 16.926], [2.829, 5.271, 13.812], [0.526, 2.704, 16.873], [4.172, 4.59, 13.376], [4.359, 6.825, 18.503], [5.864, -0.066, 14.87], [2.656, 6.666, 14.66], [0.36, 0.778, 13.537], [0.004, 8.227, 14.55], [8.31, 1.556, 13.196], [1.225, 9.56, 19.593], [6.154, 3.129, 16.25], [0.861, 0.551, 19.628], [9.404, 1.673, 15.688], [4.404, -0.17, 15.181], [6.486, 1.322, 15.069], [8.59, 5.466, 14.68]]}, "notes_on_the_results": {"known_limit": "Where our DFT code holds a lanthanide's 4f shell in the core, it uses pslibrary's PAW files with an added f projector. That projector was set by agreement with VASP, so a repeat in VASP isn't wholly independent. "}, "run_times": ["melt and quench of 2 cells with the learned potential PET-MAD, 64 runs (168 atoms): 2,572 to 6,268 s each on 4 vCPUs (AMD EPYC, Intel Xeon).", "r²SCAN relaxation in our DFT code, 128 runs (168 atoms): 143 to 1,090 s each on 16 vCPUs (AMD EPYC, Intel Xeon).", "HSE06 single point in our DFT code, 4 runs (168 atoms): 658 to 1,428 s each on 16 vCPUs (AMD EPYC, Intel Xeon)."]}